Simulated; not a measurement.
{"formula": "Ba8Bi3PBr4", "space_group": "R-3m", "property": "relaxed structure and formation energy", "method": {"name": "r²SCAN+rVV10", "program": "dft"}, "notes": ["A learned potential took the relaxation's first steps, and DFT finished it. No distortion of lower symmetry was looked for, except any that an order of spins or orbitals brings, so the crystal may be unstable against one.", "The values with spin–orbit coupling rest on a further run, with no atom moved. All the others leave it out.", "The hull is built from a list of measured and predicted phases of these elements, in the same method. Most of those were relaxed by a learned potential and then loosely by DFT, which in a few left the potential's cell as it was.", "Without spin–orbit coupling, which lowers free atoms of Tl, Pb, Bi and Po, the cohesive energy is too high.", "A label such as Ba1 counts that element's sites, in the structure's order.", "Our list of phases has no other structure of this formula, so none was compared.", "Its two gaps alone don't show whether spin–orbit coupling has inverted the bands.", "Without spin–orbit coupling, the gap in r²SCAN+rVV10 of a compound of Pb, Bi or Po can be far wider than the real one, as it is in PbTe and Bi₂Te₃.", "With spin–orbit coupling a gap in r²SCAN+rVV10 is usually too narrow, unless the bands are inverted, so it needn't be nearer the real one than the gap without."], "caution": "Some of these results are doubtful; see the notes after them.", "structure": {"cell": {"a": 9.923, "c": 23.128}, "sites": [["Ba", "6c", 0, 0, 0.2464], ["Ba", "18h", 0.1593, 0.8407, 0.5768], ["Bi", "9d", 0.5, 0, 0.5], ["P", "3b", 0, 0, 0.5], ["Br", "3a", 0, 0, 0], ["Br", "9e", 0.5, 0, 0]], "relaxed_in": "r²SCAN+rVV10", "before_relaxation": {"source": "a calculated one from the Alexandria database", "space_group": "R-3m", "cell": {"a": 10, "c": 24.028}, "sites": [["Ba", "6c", 0, 0, 0.245], ["Ba", "18h", 0.1586, 0.8414, 0.5749], ["Bi", "9d", 0.5, 0, 0.5], ["P", "3b", 0, 0, 0.5], ["Br", "3a", 0, 0, 0], ["Br", "9e", 0.5, 0, 0]]}}, "values": {"formation_energy_eV_per_atom": -1.725, "energy_above_hull_meV_per_atom": 53, "cohesive_energy_eV_per_atom": 3.91, "band_gap_eV": 0.91, "density_g_per_cm3": 5.24, "volume_Å3_per_atom": 41.09, "magnetic_order": "none", "formation_energy_with_spin_orbit_eV_per_atom": -1.718, "band_gap_with_spin_orbit_eV": 0.53, "dimensions_of_bonding": 3, "is_polar": false, "nearest_neighbours_Å": {"Ba–P": 3.26, "Ba–Bi": 3.41, "Ba–Br": 3.49}, "neighbours": {"Ba1": "3 Bi at 3.41 Å and 3 Br at 3.50 Å", "Ba2": "1 P at 3.26 Å, 2 Bi at 3.43 Å and 3 Br (2 at 3.49 and 1 at 3.64 Å) [BaPBr₃, with angles of 88, 91 and 178°]", "Bi": "6 Ba (2 at 3.41 and 4 at 3.43 Å) [octahedron, angles 82 to 98°]", "P": "6 Ba at 3.26 Å [PBa₆ octahedron, angles 87 to 93°]", "Br1": "6 Ba at 3.64 Å [BrBa₆ octahedron]", "Br2": "6 Ba (4 at 3.49 and 2 at 3.50 Å) [BrBa₆ octahedron, angles 86 to 94°]"}, "lowest_mixture_of_other_formulas": [{"formula": "Ba5Bi3Br", "space_group": "P6_3/mcm", "share_of_atoms": 0.562, "formation_energy_eV_per_atom": -1.485, "structure_is_from": "our own calculations"}, {"formula": "Ba2PBr", "space_group": "R-3m", "share_of_atoms": 0.25, "formation_energy_eV_per_atom": -1.852, "structure_is_by_analogy": true}, {"formula": "BaBr2", "space_group": "Pnma", "share_of_atoms": 0.188, "formation_energy_eV_per_atom": -2.556, "structure_is_from": "the Materials Project"}], "energy_above_that_mixture_meV_per_atom": 53}, "notes_on_the_results": {"notes": ["Through its 3 Br, Ba1 shares edges with 3 Ba, and corners with 9 Ba (Ba–Br–Ba 91 to 180°). Through its 1 P and 3 Br, Ba2 shares edges with 5 Ba, and corners with 10 Ba (Ba–P/Br–Ba 87 to 180°). That count leaves out Bi.", "The formation energy is relative to bcc Ba, rhombohedral Bi, black P (measured enthalpies usually start from red P or else from white P, which lies higher) and solid Br₂.", "No moments survive from a start with parallel spins.", "Whether the band gap is direct is left open, since the calculated cell is nearly 4 copies of a smaller one, whose bands it folds together."], "on_the_method": {"known_error": "On compounds with a large volume per atom in our tests, it missed measured formation enthalpies by 0.06 eV per atom and volumes by 1.7% on average. Its competing phases and elements may have used any of our builds. Put on one zero, their energies agreed within 0.13 meV per atom in nine of ten, but about one magnetic run in fifty ended in another state."}}, "run_times": {"relaxation_and_ground_state": ["The learned potential PET-MAD, first guess at the structure, which DFT may not use (16 atoms): 14 s on 4 vCPUs (AMD EPYC).", "r²SCAN+rVV10 single point, 2 runs (16 atoms): 20 s (3×3×3 k-mesh) and 28 s (16 k-points, spin-polarised) on 4 vCPUs (Intel Xeon).", "r²SCAN+rVV10 relaxation, 2 runs (16 atoms): 9 s (3×3×3 k-mesh, 6 steps) and 11 s (4×4×4 k-mesh, 2 steps) on 16 vCPUs.", "r²SCAN+rVV10 single point with band energies (16 atoms, 50 k-points, bands at 32 k-points): 21 s on 16 vCPUs (AMD EPYC).", "r²SCAN+rVV10 single point with band energies (16 atoms, 50 k-points, bands at 3 k-points): 29 s on 4 vCPUs (Intel Xeon).", "r²SCAN+rVV10+SOC single point with band energies, 2 runs (16 atoms, 3×3×3 k-mesh): 15 s (with a search for the band edges over many further k-points) and 29 s (bands at 9 k-points) on 16 vCPUs (Intel Xeon).", "Together these used 29 vCPU-minutes."]}}